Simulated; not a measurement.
{"formula": "V6NiAu", "space_group": "Pm-3", "property": "a calculation that gave no result", "of": {"calculation": "magnetocrystalline anisotropy", "settings": {"functional": "r2SCAN", "self-consistent": false}}, "method": {"name": "magnetocrystalline anisotropy, for the crystal as relaxed in r²SCAN", "program": "dft"}, "notes": ["The remaining notes are on the crystal's structure and ground state.", "r²SCAN can give a metal moments that are too large, or that the real one lacks, and can choose the wrong order."], "structure": {"cell": {"a": 4.769}, "sites": [["V", "6f", 0.242, 0, 0.5], ["Ni", "1a", 0, 0, 0], ["Au", "1b", 0.5, 0.5, 0.5]], "relaxed_in": "r²SCAN", "starting_structure": "a calculated one from the Open Quantum Materials Database"}, "ground_state": {"method": "r²SCAN", "program": "dft", "energy_above_hull_meV_per_atom": 32, "magnetic_order": "antiferromagnetic"}, "notes_on_the_results": {"notes": ["The anisotropy is not settled, since the spins' response to spin–orbit coupling comes out unstable. An unstable response may be the method's fault, or the calculated collinear order may be no minimum."]}, "run_times": {"this_calculation": ["r²SCAN single point with force-theorem magnetic anisotropy, stopped by an error, 3 runs (8 atoms, 432 k-points, spin-polarised): 61 s to 1.9 min each on 16 vCPUs (AMD EPYC), summing to 4.0 min."]}}